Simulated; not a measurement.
{"property": "capture of carriers at a defect's level", "host": "crystalline InGaZnO₄, with Ga and Zn ordered in rows", "formula": "InGaZnO4", "space_group": "P2/m", "defect": "Al on a site of Ga next to a vacancy of Ga", "symbol": "Al_Ga–v_Ga", "level": "(-2/-3)", "series": ["Capture at the levels of Al_Ga–v_Ga in crystalline InGaZnO₄, with Ga and Zn ordered in rows", "Capture at the (-2/-3) level of Al_Ga in crystalline InGaZnO₄, with Ga and Zn ordered in rows, alone and with a neighbouring defect", "Capture at the (-2/-3) level of v_Ga in crystalline InGaZnO₄, with Ga and Zn ordered in rows, alone and with a neighbouring defect"], "method": "Every value is calculated by DFT, and not measured, in our plane-wave PAW DFT code. Each is under its method's name: the screened hybrid HSE06; DD-r²SCAN, which is r²SCAN with a share of 1/ε∞ = 0.247 of unscreened exact exchange; the middle-range hybrid HISS; or plain r²SCAN, whose gap is too narrow. The cell has 168 sites, on r²SCAN's lattice, with one mean-value k-point and smooth cutoffs centred on 510 eV (HSE06 and HISS) and 540 eV (DD-r²SCAN and r²SCAN). Each charge's start came from a search of many sites, shapes and spins in r²SCAN and HSE06, on an earlier build. HSE06 relaxed those starts. To find two states that a downhill path joins, one charge's structure is then given the other charge and relaxed. Each method relaxed both states at those spins, and followed each along the line through the minima, with closed shells kept unpolarised. Lower electronic states were searched for at both minima's structures, and not at the other points. The points take a looser SCF tolerance than the default, which moved a test's energy by under 0.2 meV. Where the carrier leaves its orbital on the defect, the difference of the two curves is extended as a straight line. Levels have Kumagai and Oba's correction (Phys. Rev. B 89, 195205), and count from that method's own band edges. The ions beyond the cell are added, as a second vibration that a point charge displaces, to the relaxation energies, Huang–Rhys factors, light, barriers and cross-sections. Cross-sections follow Alkauskas, Yan and Van de Walle (Phys. Rev. B 90, 075202), on each method's anharmonic curves. All take HSE06's electron–phonon coupling with the bands within 26 meV of the edge, uncorrected for the cell's charge, and a point charge's Sommerfeld factor at HSE06's harmonic mean mass. That analysis is by our own code. There is no spin–orbit coupling, dispersion term, vibrational entropy or narrowing of the gap by vibrations.", "lab_check": {"result": "This kind missed most of the marks that were set before it was compared with measurements. Only its levels passed. The figures are HSE06's, mostly for Si, Ge and GaN, and no gate oxide or silicon nitride was checked.", "levels": "Passed in HSE06 and DD-r²SCAN, and missed in the other two. 55 of 57 were found, and missed by 0.13 eV on average (10% of the gap), and by up to 0.67. DD-r²SCAN's missed by 0.13, HISS's by 0.18 and r²SCAN's by 0.28. Differences within a host missed by 0.14 eV, which is 90% of their mean size, though those over 0.2 eV had the right sign in 93% of pairs. The only three in oxides (Ga₂O₃ and ZnO) were all about 0.4 eV too shallow (34 to 71% of their depth). HSE06's gaps of GaN and AlN are 8% too narrow, and the other hybrids' 5 to 16% too wide. Oxides' gaps may be further off.", "relaxation_energies": "Missed. 20 were too large by 0.17 eV on average (53% of the measured mean), as an offset and not a factor, and the other hybrids' were larger still. In GaN about 0.07 eV of that comes from how the measured ones are defined. Changes within a host were good to 28%, and those over 0.1 eV had the right sign in 96% of pairs. Ten phonon energies were 37% too low, largely as they leave out the ions beyond the cell.", "light": "Missed. All 16 energies were too low, by 0.45 eV on average (17%; DD-r²SCAN's missed by 12% and HISS's by 11%) and by up to 1.3 in ZnO, though changes over 0.2 eV within a host all had the right sign. Ten widths in GaN were within 11% on average, but their order was unreliable.", "cross_sections": "Missed badly. 30 of 44 got a value. The 16 that release under three times their relaxation energy were off by a median factor of 10, and by up to 10⁵. The other 14 were off by a median factor of about 6,000, and by up to 10¹⁰ or more, nearly all too low, as were all 7 at attractive centres.", "barriers": "Missed. The cross-sections' own had a value for only 11, which missed by 0.02 eV on average, or as much as their size. Of the 16 classical barriers on the curves, 8 were under 0.1 eV, and the rest were 0.12 to 2.3 eV. So a high barrier or a small cross-section here doesn't show that the real capture is slow."}, "known_error": "A random sample, of 69 levels of 25 defects, was repeated in HSE06 in a cell about twice as large, at one k-point. In gaps over 2 eV the levels moved by 0.3% of the gap on average, the relaxation energies by 1.5% of their mean and the barriers by 5% of theirs. In narrower gaps those were 1.3%, 7% and 27%, the last mostly in a few cases. Cross-sections typically moved under twofold, but at worst by over 10⁵ (in Ge). By the later, fuller set of those repeats, about one in nine distances between the minima, and one in seven Huang–Rhys factors, moved by 10% or more. Searching 26 crossings in all coordinates changed their barriers by about 20% of their mean, and lowered 5 by over 0.1 eV. In a small cell, VASP's HSE06 repeated 172 sums of the two relaxation energies to 0.3% of their mean in the wider gaps, and to 0.5% in the narrower. In one more it ended in another electronic state, and was 55% higher. A barrier that rests on an extended curve is rough. Searching 61 defects again, with three times the random moves, found a lower state at 7 of their 183 stable charges (4%).", "definitions": "Q is the mass-weighted distance along the straight line from the higher charge's minimum (x = 0) to the lower's (x = 1). A charge's relaxation energy is its energy at the other's structure above its own minimum. Its phonon energy is from the cell's curvature along Q about that minimum, and its Huang–Rhys factor counts the phonons in its relaxation. A barrier on the curves is the least classical energy at which the two states meet, with the carrier at its band's edge. Tunnelling or a crossing off the line can make a real activation energy far lower, and a repulsive centre's field adds to it. Marcus's is (released − λ)²/4λ, for the mean relaxation energy λ, where the two are within twofold. A capture is inverted if it releases more than the final charge's relaxation energy. Light's energies are vertical ones, between the level and that band's edge. They're given where they lie in the gap and both charges keep the carrier on the defect, and don't show that it glows. A width is at half height, for a Gaussian. It takes one vibration along the line for all those in the cell, and so is narrower than they would give wherever soft and stiff ones both take part. A cross-section is for direct capture by many phonons alone, into one final structure, and is the coefficient over √(3kT/m), with the density-of-states mass. It leaves out capture through excited or hydrogen-like states, other vibrations, Auger capture and light, so a real one can be far larger. The carrier is taken to be in its band, though many oxides trap holes by themselves. A host's atom between the sites, with an empty site beside it, has sometimes just swung aside by about 1 Å, with its bonds whole. A small v is a vacancy.", "notes_with_values_in_HSE06_unless_they_name_another_method": ["Some of these results are doubtful; see the notes after them."], "band_gap_eV": {"HSE06": 3.02, "DD-r²SCAN": 4.08, "HISS": 4.04, "r²SCAN": 1.79}, "level_above_valence_band_eV": {"HSE06": 1.73, "DD-r²SCAN": 2.4, "HISS": 2.28, "r²SCAN": 1.0}, "distance_between_the_minima_u½Å": {"HSE06": 4.54, "DD-r²SCAN": 4.76, "HISS": 4.75, "r²SCAN": 3.86}, "longest_move_of_an_atom_Å": {"HSE06": 0.34, "DD-r²SCAN": 0.35, "HISS": 0.34, "r²SCAN": 0.31}, "part_of_each_relaxation_energy_from_ions_beyond_the_cell_eV": 0.26, "states": [{"charge": -2, "net_spin_μB": 1, "structure_in_HSE06": "One Al lies on a 5-fold site of Ga, with 5 O at 1.81 to 1.92 Å. A 5-fold site of Ga is empty, 3.16 Å from the Al.", "relaxation_energy_eV": {"HSE06": 0.88, "DD-r²SCAN": 1.19, "HISS": 1.33, "r²SCAN": 0.37}, "phonon_energy_meV": {"HSE06": 21, "DD-r²SCAN": 22, "HISS": 23, "r²SCAN": 15}, "Huang_Rhys_factor": {"HSE06": 33.0, "DD-r²SCAN": 46.0, "HISS": 50.0, "r²SCAN": 11.0}}, {"charge": -3, "net_spin_μB": 0, "structure_in_HSE06": "One Al lies on a 5-fold site of Ga, with 5 O at 1.79 to 1.97 Å. A 5-fold site of Ga is empty, 3.07 Å from the Al. Of the host's other atoms, these have drawn together: In–O from 3.38 to 2.44 Å.", "relaxation_energy_eV": {"HSE06": 1.3, "DD-r²SCAN": 1.46, "HISS": 1.55, "r²SCAN": 0.88}, "phonon_energy_meV": {"HSE06": 23, "DD-r²SCAN": 23, "HISS": 24, "r²SCAN": 21}, "Huang_Rhys_factor": {"HSE06": 49.0, "DD-r²SCAN": 56.0, "HISS": 58.0, "r²SCAN": 33.0}}], "electron_capture": {"reaction": "Al_Ga–v_Ga(-2) + e⁻ → Al_Ga–v_Ga(-3)", "centre": "repulsive", "energy_released_eV": {"HSE06": 1.29, "DD-r²SCAN": 1.69, "HISS": 1.76, "r²SCAN": 0.79}, "barrier_on_the_curves_eV": {"HSE06": 0.0, "DD-r²SCAN": 0.01, "HISS": 0.01, "r²SCAN": 0.0}, "Marcus's_barrier_eV": {"HSE06": 0.01, "DD-r²SCAN": 0.02, "HISS": 0.02}, "emitted_light_eV": {"DD-r²SCAN": 0.23, "HISS": 0.21}, "absorbed_light_that_frees_the_carrier_eV": {"HSE06": 2.17, "DD-r²SCAN": 2.88, "HISS": 3.09, "r²SCAN": 1.17}, "no_cross_section": "No usable electron–phonon coupling was obtained."}, "hole_capture": {"reaction": "Al_Ga–v_Ga(-3) + h⁺ → Al_Ga–v_Ga(-2)", "centre": "attractive", "energy_released_eV": {"HSE06": 1.73, "DD-r²SCAN": 2.4, "HISS": 2.28, "r²SCAN": 1.0}, "barrier_rests_on_an_extended_curve_in": "HSE06, DD-r²SCAN, HISS and r²SCAN", "barrier_on_the_curves_eV": {"HSE06": "0.1 to 0.2, by where the extension begins", "DD-r²SCAN": "0.2 to 0.3, by where the extension begins"}, "Marcus's_barrier_eV": {"HSE06": 0.09, "DD-r²SCAN": 0.22, "HISS": 0.12}, "emitted_light_eV": {"HSE06": 0.84, "DD-r²SCAN": 1.2, "HISS": 0.95, "r²SCAN": 0.62}, "absorbed_light_that_frees_the_carrier_eV": {"DD-r²SCAN": 3.86, "HISS": 3.83}, "doubts_on_the_cross_section": "An attractive centre often captures much faster through its hydrogen-like states. A value over 2.1e-14 cm² passes what s-wave scattering allows at 300 K, so it only shows that the capture is very fast.", "direct_multiphonon_cross_section_at_300_K_cm²": {"HISS": 2.8e-14, "r²SCAN": 1.8e-14}, "in_HSE06": {"coupling_eV_per_u½Å": 0.012, "coupling_taken_at": "Al_Ga–v_Ga(-2)", "Sommerfeld_factor_at_300_K": 53.0}}, "agreement_between_methods": {"the_level_lies": {"in the gap's upper half": "HSE06, DD-r²SCAN, HISS and r²SCAN"}, "the_lower_barrier_on_the_curves_is": {"the electron's": "HISS and r²SCAN"}, "the_electron's_capture_is": {"not inverted": "HSE06 and r²SCAN", "inverted": "DD-r²SCAN and HISS"}, "the_hole's_capture_is": {"inverted": "HSE06, DD-r²SCAN, HISS and r²SCAN"}, "range_of_λ_among_the_hybrids_as_percent_of_its_mean": 27}, "atoms_in_HSE06": {"orbital_that_takes_the_carrier": "By Löwdin's projections at x = 0.5 and one k-point, which can make like atoms differ, it has 57% on O2 (mostly p), 20% on O1 (mostly p) and 5% on O5 (mostly p), and 1% on the half of the atoms that is furthest from the defect.", "bonds_and_near_distances_that_change_most_Å_from_-2_to_-3": ["In1–O2 3.083 → 2.439", "O2–O6 4.510 → 4.804", "O1–O2 2.573 → 2.851", "In1–O10 2.243 → 2.459", "O2–O7 3.018 → 3.219", "Zn2–O2 2.080 → 1.972", "Ga1–O11 2.226 → 2.333", "O2–Zn1 2.078 → 1.972", "In1–O9 2.163 → 2.256"], "shortest_distances_between_a_vacancy's_neighbours_Å": ["O–O 2.57 → 2.85 (2.61 in the perfect crystal)", "O–O 3.01 → 3.21 (2.72 in the perfect crystal)", "O–O 3.02 → 3.22 (2.72 in the perfect crystal)", "O–O 3.34 → 3.30 (2.85 in the perfect crystal)", "O–O 3.36 → 3.32 (2.85 in the perfect crystal)", "O–O 3.45 → 3.45 (2.91 in the perfect crystal)"], "columns": "atom | place at x = 0, in Å from the defect's middle | move to x = 1, in Å | moments at x = 0 and 1, in μB | Bader charges likewise", "nearest_atoms": ["Al1 | 0.88 0.51 -1.21 | -0.09 -0.05 0.03 | 0.01 0.00 | 2.57 2.57", "O1 | 0.92 0.53 0.60 | 0.03 0.01 0.01 | 0.13 0.00 | -1.36 -1.43", "O2 | -0.70 -0.41 -1.16 | -0.04 -0.02 -0.30 | 0.74 0.00 | -0.94 -1.47", "O3 | 2.38 -0.56 -1.22 | -0.02 -0.03 0.01 | 0.00 0.00 | -1.47 -1.46", "O4 | 0.71 2.34 -1.20 | -0.03 -0.01 0.01 | 0.00 0.00 | -1.47 -1.46", "O5 | 0.78 0.45 -3.12 | 0.15 0.08 -0.03 | 0.04 0.00 | -1.42 -1.41", "O6 | -0.89 -0.51 3.35 | 0.00 0.00 -0.01 | 0.00 0.00 | -1.27 -1.27", "O7 | -2.75 0.61 0.81 | 0.01 -0.01 0.02 | 0.01 0.00 | -1.30 -1.31", "O8 | -0.83 -2.70 0.80 | 0.00 0.01 0.02 | 0.01 0.00 | -1.30 -1.31", "Zn1 | -2.59 0.47 -1.17 | 0.10 -0.05 0.03 | 0.01 0.00 | 1.37 1.36", "Zn2 | -0.88 -2.48 -1.18 | 0.01 0.11 0.03 | 0.01 0.00 | 1.37 1.36", "In1 | -0.91 -0.53 -4.24 | 0.05 0.03 0.34 | 0.00 0.00 | 1.96 1.97", "O9 | 0.75 -1.46 -5.26 | -0.03 0.03 0.05 | 0.00 0.00 | -1.31 -1.32", "O10 | -2.57 -1.48 -5.39 | -0.01 0.00 0.03 | 0.00 0.00 | -1.34 -1.34", "Ga1 | -2.56 -1.49 -7.33 | 0.01 0.00 0.07 | 0.00 0.00 | 1.98 1.97", "O11 | -2.54 -1.48 -9.56 | 0.00 0.00 -0.04 | 0.00 0.00 | -1.34 -1.34"]}, "curves_in_HSE06": {"columns": "x | Q in u½Å | the cell's energy in eV above its own minimum, of Al_Ga–v_Ga(-2) | of Al_Ga–v_Ga(-3). Brackets mark a point that the curve leaves out, as one charge's electrons are changing their state there or before it, and a dash one that wasn't obtained.", "points": ["-1.45 | -6.56 | 2.598 | (5.914)", "-1.07 | -4.86 | 1.404 | 4.300", "-0.71 | -3.24 | 0.611 | 2.978", "-0.37 | -1.70 | 0.162 | 1.932", "0.00 | 0.00 | 0.000 | 1.044", "0.25 | 1.13 | 0.065 | 0.602", "0.50 | 2.27 | 0.238 | 0.278", "0.75 | 3.40 | (0.461) | 0.073", "1.00 | 4.54 | (0.620) | 0.000", "1.35 | 6.13 | (0.911) | 0.186", "1.61 | 7.31 | (1.452) | 0.668", "1.83 | 8.30 | (2.305) | 1.484", "2.02 | 9.15 | (3.543) | 2.698"]}, "host_crystal": {"primitive_cell_Å": ["6.6346 0.0248 0.0275", "-1.6479 2.8543 0.0000", "1.6985 0.9806 8.6074"], "supercell_matrix": [[-2, -3, 1], [0, 3, -1], [-1, -3, -1]], "nearest_image_Å": 13.2, "means_over_directions_in_r²SCAN": {"optical_permittivity": 4.05, "static_permittivity": 11.9, "mean_longitudinal_optical_phonon_meV": 70}, "masses_of_one_band_and_valley_in_HSE06": {"electron": {"density_of_states": 0.25, "harmonic_mean": 0.25}, "hole": {"density_of_states": 2.1, "harmonic_mean": 1.7}}}, "notes_on_the_results": {"notes_with_values_in_HSE06_unless_they_name_another_method": ["This Al_Ga–v_Ga(-3) lies 0.04 eV above the lowest that was found at that charge. The level between the two charges' lowest states is at 1.68 eV from the valence band's edge.", "When the lowest Al_Ga–v_Ga(-3) was given a hole, it relaxed to a state 0.12 eV above the lowest Al_Ga–v_Ga(-2).", "In HSE06 the range of the hole's barrier includes an extension from a point at which two orbitals seem to mix, which tends to be too high.", "In HSE06, DD-r²SCAN, HISS and r²SCAN the carrier changes its orbital on the defect between the minima. The curves keep to one orbital, so barriers beyond that change are less sure."]}, "run_times": ["HSE06 relaxation and search for lower electronic states in our DFT code, 4 runs (167 atoms): 30 to 54 s each on one H100.", "HSE06 in our DFT code: both charges' relaxations, the points of both curves, and the searches for lower electronic states (167 atoms): 296 s on one H100.", "HSE06 relaxation of the perfect supercell, and band edges in the primitive cell, in our DFT code (168 atoms): 20 s on one H200.", "HSE06 electron–phonon couplings with the band edges in our DFT code (167 atoms): 130 s on one H100.", "DD-r²SCAN in our DFT code: both charges' relaxations, the points of both curves, and the searches for lower electronic states (167 atoms): 362 s on one H100.", "DD-r²SCAN relaxation of the perfect supercell, and band edges in the primitive cell, in our DFT code (168 atoms): 27 s on one H200.", "HISS in our DFT code: both charges' relaxations, the points of both curves, and the searches for lower electronic states (167 atoms): 416 s on one H100.", "HISS relaxation of the perfect supercell, and band edges in the primitive cell, in our DFT code (168 atoms): 41 s on one H200.", "r²SCAN in our DFT code: both charges' relaxations, the points of both curves, and the searches for lower electronic states (167 atoms): 1,359 s on 32 vCPUs (Intel Xeon Platinum 8488C).", "r²SCAN relaxation of the perfect supercell, and band edges in the primitive cell, in our DFT code (168 atoms): 18 s on 32 vCPUs (AMD EPYC)."]}